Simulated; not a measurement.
{"formula": "KYP2S6", "space_group": "P-1", "property": "spin–orbit splittings at the band edges", "method": {"name": "r²SCAN with spin–orbit coupling", "program": "dft", "known_error": "In our tests on 11 semiconductors with no atom heavier than tellurium, r²SCAN's split-off energies were typically 5% under the measured ones (in Carrier and Wei, arXiv:cond-mat/0403409), while its gaps are usually too narrow, and its spin splittings have had only one test against measurement (Sakano et al., arXiv:1205.3005)."}, "notes": ["The bands, and so the gap, were made self-consistent with spin–orbit coupling, with no atom moved.", "The crystal has an inversion, which with time reversal keeps every level twofold, so no band's spins are split.", "Coordinates of k are in the reciprocal axes of the conventional cell.", "The remaining notes are on the crystal's structure and ground state.", "The gap in r²SCAN is typically 20 to 30% too narrow, by our tests."], "values": {"r²SCAN_gap_without_the_coupling_eV": 2.88, "r²SCAN_gap_with_the_coupling_eV": 2.88, "valence_top_at": "zone-boundary point k = (0, 0.5, 0.5)", "conduction_bottom_at": "zone-boundary point k = (0.5, 0, 0.5)", "valence_spin_splitting_meV": 0, "valence_spin_splitting_coefficient_α_eV_Å": 0, "conduction_spin_splitting_meV": 0, "conduction_spin_splitting_coefficient_α_eV_Å": 0}, "structure": {"cell": {"a": 7.116, "b": 7.31, "c": 9.282, "alpha": 86.38, "beta": 88.01, "gamma": 89.61}, "sites": [["K", "2i", 0.0258, 0.097, 0.2457], ["Y", "2i", 0.4684, 0.6184, 0.2412], ["P", "2i", 0.1512, 0.5274, 0.5263], ["P", "2i", 0.4425, 0.8908, 0.9352], ["S", "2i", 0.16, 0.5043, 0.7441], ["S", "2i", 0.2139, 0.7769, 0.4343], ["S", "2i", 0.2131, 0.7916, 0.0491], ["S", "2i", 0.3217, 0.3373, 0.4376], ["S", "2i", 0.3585, 0.3124, 0.0513], ["S", "2i", 0.406, 0.0133, 0.7383]], "relaxed_in": "r²SCAN", "starting_structure": "a guess, made by putting other elements into another crystal's structure, and relaxing or resizing it with learned potentials"}, "ground_state": {"method": "r²SCAN", "program": "dft", "energy_above_hull_meV_per_atom": 0, "magnetic_order": "none"}, "notes_on_the_results": {"notes": ["Without the coupling, neither edge is a threefold level that lies clear of the other bands, so no split-off energy is given."]}, "run_times": {"this_property": ["r²SCAN+SOC single point with band energies (20 atoms, 24 k-points, with a search for the band edges over many further k-points): 24 s on 16 vCPUs (Intel Xeon)."]}}